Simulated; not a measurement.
{"formula": "AlF3", "space_group": "P4/mbm", "property": "orbital make-up of the electronic states", "method": {"name": "r²SCAN, with Löwdin's projections of the states", "program": "our DFT code", "known_error": "In our tests on 61 crystals, our DFT code and VASP agreed within 0.05 eV on a centre and 1 point on a share nine times in ten, but another choice of orbitals often changes a share by 10 to 60% of itself, and typically moves a centre by 0.1 eV, or by 0.3 for an early metal's d and 0.7 for a metal's p."}, "notes": ["Our DFT code projects the states on free atoms' orbitals, made orthogonal by Löwdin's method, and our own script averages over energy, so counts and shares are approximate.", "A shell's centre is the mean energy of the middle 80% of its filled states, over all its element's atoms, and its marks are the means around their 10% and 90% points. Its count includes its share of the bonds, so a formally empty shell has one too.", "What a shell has below the lowest energy that is counted, as in the 2s bands of N, O and F, is left out, so its count can be short.", "Energies are from the valence-band top, and states are counted down to −12 eV. A shell may have gaps between its marks, so its centre is a mean and needn't be a level. Weight in a distant band can pull a mark far out, and the centre too.", "The shares of the highest filled and the lowest empty state are means over any states that are degenerate with them. Those within 0.3 eV can differ, since a flatter band nearby can outweigh that state.", "The remaining notes are on the crystal's structure and ground state.", "The gap of a halide in r²SCAN is typically 25 to 35% too narrow, by our tests."], "caution": "Some of these results are doubtful; see the notes after them.", "structure": {"cell": {"a": 11.488, "c": 3.597}, "sites": [["Al", "2c", 0, 0.5, 0.5], ["Al", "8j", 0.0759, 0.208, 0.5], ["F", "2d", 0, 0.5, 0], ["F", "4h", 0.2845, 0.7845, 0.5], ["F", "8i", 0.0773, 0.2085, 0], ["F", "8j", 0.0002, 0.3446, 0.5], ["F", "8j", 0.0671, 0.8588, 0.5]], "relaxed_in": "r²SCAN", "starting_structure": "a calculated one from the Materials Project"}, "values": {"filled_shells": {"Al 3p": {"electrons_per_atom": 0.5, "centre_eV": -3.69, "lower_mark_eV": -5.0, "upper_mark_eV": -1.9}, "F 2p": {"electrons_per_atom": 5.7, "centre_eV": -2.09, "lower_mark_eV": -4.7, "upper_mark_eV": -0.5}}, "shares_within_0.3_eV_of_the_valence_band_top_percent": {"F 2p": 100}, "shares_within_0.3_eV_of_the_conduction_band_bottom_percent": {"Al 3p": 10, "F 2p": 1, "the rest": 89}, "shares_of_the_highest_filled_state_percent": {"F 2p": 100}, "shares_of_the_lowest_empty_state_percent": {"F 2p": 1, "the rest": 99}}, "ground_state": {"method": "r²SCAN", "program": "our DFT code", "energy_above_hull_meV_per_atom": 15, "magnetic_order": "none"}, "notes_on_the_results": {"notes": ["The rest of the states lies in shells that aren't named, such as most elements' outer s, or in no orbital, as between the atoms. At the conduction-band bottom it is so large that the named shells are a poor description.", "The remaining notes are on the crystal's structure and ground state.", "The crystal lies 15 meV per atom above another structure of this formula, a measured one (COD 1000467) in space group R-3c."]}, "run_times": {"this_property": ["Our DFT code, r²SCAN single point with density of states (40 atoms, 63 k-points, 400-point k-mesh for the density of states): 29 s on 16 vCPUs (AMD EPYC)."]}}